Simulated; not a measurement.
{"formula": "YRhIn", "space_group": "P-62m", "property": "thermal expansion", "method": {"name": "harmonic phonons by finite displacements in r²SCAN", "program": "Our DFT code for the forces and phonopy 4.13 for the interpolation, with our own scripts for the force constants and sums", "known_error": "In our tests of r²SCAN, 11 of 136 crystals with a measured structure had an imaginary mode, and in 7 crystals whose lowest mode was at 20i to 73i cm⁻¹, VASP's lay within 9 cm⁻¹ of it."}, "notes": ["The electrons are smeared by 0.15 eV, which weakens any anomaly that comes from the Fermi surface.", "In a metal an imaginary mode can depend on the functional: in our test on a compound without moments, one of about 70i cm⁻¹ in r²SCAN was a real 75 in PBEsol.", "The k-points can move a metal's low modes far: in our tests a denser mesh raised one by half in one metal, and made a large imaginary one real in another.", "The remaining notes are on the crystal's structure and ground state.", "A real form can lie above another if it is made at high pressure or temperature. DFT can also misrank two forms, as r²SCAN puts rutile above anatase, and hcp Co above bcc."], "caution": "The crystal's structure or ground state is in some doubt; see the notes after the results.", "structure": {"cell": {"a": 7.484, "c": 3.921}, "sites": [["Y", "3f", 0.407, 0, 0], ["Rh", "1a", 0, 0, 0], ["Rh", "2d", "1/3", "2/3", 0.5], ["In", "3g", 0.7443, 0, 0.5]], "relaxed_in": "r²SCAN", "starting_structure": "a calculated one from the Materials Project"}, "values": {"mean_linear_expansion_at_300_K_1e-6_per_K": null}, "ground_state": {"method": "r²SCAN", "program": "our DFT code", "energy_above_hull_meV_per_atom": 6, "magnetic_order": "none"}, "notes_on_the_results": {"notes": ["No expansion was calculated, since the quasi-harmonic approximation needs every phonon to be real.", "There are imaginary modes at 1 of the 4 wavevectors that were calculated. The lowest calculated mode is 21i cm⁻¹ at L. It has 50% of its kinetic energy on Rh and 44% on In. Rh moves furthest. So the crystal, as calculated, would probably distort at 0 K, unless zero-point motion prevents it. Heat can make such a structure stable, which harmonic phonons can't show.", "The remaining notes are on the crystal's structure and ground state.", "The crystal lies 6 meV per atom above another structure of this formula, one built by analogy with a form of LuRhIn, in space group Pnma."]}, "run_times": {"this_property": ["Our DFT code, r²SCAN single point, 2 runs (9 atoms): 43 s (432 k-points) and 65 s (1,024 k-points) on 4 vCPUs (Intel Xeon).", "Our DFT code, r²SCAN single point, 37 runs: from 12 s (9 atoms, 432 k-points) to 2.7 min (18 atoms, 512 k-points) on 16 vCPUs, summing to 36 min.", "phonopy, phonon spectrum and thermal properties from given force constants (9 atoms): 1 s on 4 vCPUs (Intel Xeon).", "phonopy, phonon density of states from given force constants (9 atoms): 2 s on 4 vCPUs (Intel Xeon).", "Together these used 9.8 vCPU-hours."]}}